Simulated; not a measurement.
{"formula": "Cs2KRhF6", "space_group": "Fm-3m", "property": "Seebeck coefficient against doping and temperature", "of": {"carriers": "holes"}, "method": {"name": "Boltzmann equation at a constant relaxation time, on HSE06's bands with spin–orbit coupling, as our own script fitted them to its levels and r²SCAN's", "program": "The DFT code and BoltzTraP2 26.3.1", "known_error": "In our only tests with gaps over 1 eV in r²SCAN, on three oxides and TiCoSb, whose gaps reach 2.2 eV, it fell short of all 14 measured coefficients, typically by a third."}, "notes": ["BoltzTraP2 interpolated the bands from 29 k-points that symmetry leaves distinct, and misses further points near the edges by about 1 meV.", "Each mass is that of one parabolic band with as many holes and the same conductivity or Seebeck coefficient.", "While one sign of carrier conducts, the coefficient depends on how the relaxation time changes with energy, and not on its length. The second set of values has scattering in proportion to the density of states, which in doped crystals missed measurements by more, nearly always falling short, and sometimes had the wrong sign.", "Doping only moves the Fermi level in the static crystal's bands, which is crude at 10²¹ per cm³. Phonon drag and polarons are left out, and whether the crystal can be so doped or so heated isn't calculated.", "The remaining notes are on the crystal's structure and ground state.", "In our tests on compounds of Rh, Ir, Pd, Pt or Au with oxygen or a halogen, the gap in r²SCAN was typically 30 to 50% narrower than HSE06's, which may itself be too wide."], "caution": "Some of these results are doubtful; see the notes after them.", "values": {"net_doping_per_cm3": [1e+18, 1e+19, 1e+20, 1e+21], "seebeck_coefficient_microvolt_per_K": {"300 K": [808, 610, 411, 205], "600 K": [834, 636, 437, 236], "900 K": [890, 692, 494, 298]}, "seebeck_coefficient_with_scattering_by_density_of_states_microvolt_per_K": {"300 K": [834, 636, 437, 233], "600 K": [861, 662, 464, 263], "900 K": [917, 719, 521, 325]}, "conductivity_over_relaxation_time_1e18_per_ohm_m_s": {"300 K": [8.6e-05, 0.00086, 0.0085, 0.079], "600 K": [4.8e-05, 0.00048, 0.0048, 0.045], "900 K": [4e-05, 0.0004, 0.004, 0.038]}, "fermi_level_below_the_valence_band_top_eV": {"300 K": [-0.23, -0.17, -0.11, -0.05], "600 K": [-0.47, -0.35, -0.23, -0.11], "900 K": [-0.71, -0.53, -0.36, -0.17]}, "conductivity_mass_in_electron_masses": {"300 K": [330, 330, 330, 360], "600 K": [590, 590, 590, 630], "900 K": [710, 710, 710, 740]}, "seebeck_mass_in_electron_masses": {"300 K": [11, 11, 11, 10], "600 K": [7.0, 7.0, 7.0, 6.5], "900 K": [7.2, 7.2, 7.2, 7.2]}, "highest_power_factor_over_relaxation_time_1e10_W_per_m_K2_s": {"300 K": 0.33, "600 K": 0.25, "900 K": 0.34}, "doping_at_that_power_factor_per_cm3": {"300 K": 1e+21, "600 K": 1e+21, "900 K": 1e+21}, "seebeck_coefficient_at_that_power_factor_microvolt_per_K": {"300 K": 209, "600 K": 236, "900 K": 298}, "gap_of_these_bands_eV": 4.53}, "structure": {"cell": {"a": 9.062}, "sites": [["Cs", "8c", 0.25, 0.25, 0.25], ["K", "4a", 0, 0, 0], ["Rh", "4b", 0.5, 0.5, 0.5], ["F", "24e", 0.2804, 0, 0]], "relaxed_in": "r²SCAN", "starting_structure": "a calculated one from the Materials Project"}, "ground_state": {"method": "r²SCAN", "program": "dft", "energy_above_hull_meV_per_atom": 0, "magnetic_order": "none"}, "notes_on_the_results": {"notes": ["The holes are so heavy that they may hop rather than move in bands, which the calculation assumes.", "The bands are r²SCAN's, corrected by a fit to HSE06's own levels at 29 k-points. Near the edges the fit misses a point that is left out of it by about 1 meV, on average.", "The bands have a gap of 4.53 eV, against a gap of 2.65 eV in r²SCAN with spin–orbit coupling.", "Within 0.3 eV of their top, the valence bands have maxima at X (one valley), at X (3 valleys, 0.23 eV lower) and at Γ (one valley, 0.26 eV lower). Valleys with a barrier of under 15 meV between them count as one.", "The highest power factor is sought among the dopings of 10¹⁷ to 10²¹ per cm³ that give the coefficient the carriers' own sign, and leave the Fermi level within 0.5 eV of the gap. At 600 and 900 K it is still rising at one of those limits."]}, "run_times": {"this_property": ["r²SCAN+SOC single point with band energies, 2 runs (10 atoms, 4×4×4 k-mesh): 7 s (bands at 16 k-points) and 10 s (bands at 37 k-points) on 16 vCPUs (AMD EPYC).", "r²SCAN+SOC single point with band energies (10 atoms, 4×4×4 k-mesh, bands at 4 k-points): 14 s on 4 vCPUs (AMD EPYC).", "Gaussian-process model of a hybrid's correction to the bands, 3 runs: 2 s each on 4 vCPUs (AMD EPYC), summing to 6 s.", "HSE06+SOC single point with band energies, 2 runs (10 atoms, 3×3×3 k-mesh, light settings): 34 s (bands at 5 k-points) and 54 s (bands at 20 k-points) on 16 vCPUs (AMD EPYC).", "BoltzTraP2, band interpolation and Boltzmann transport (10 atoms, 5 bands, 29 irreducible k-points): 5 s on 4 vCPUs (AMD EPYC).", "BoltzTraP2, band interpolation and search for valleys (10 atoms, 5 bands, 29 irreducible k-points): 2 s on 4 vCPUs (AMD EPYC).", "Together these used 30 vCPU-minutes."]}}